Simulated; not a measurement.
{"formula": "SrCr(AsO4)2", "space_group": "C2/m", "property": "band gap and magnetic moments under pressure", "method": {"name": "r²SCAN+U (U = 1 eV on Cr), from cells of slightly less and more volume with the shape and atoms relaxed, at 0 K", "program": "dft", "known_error": "In our tests of r²SCAN on nine mostly stiff crystals without moments, the gap's dE/d ln V was on average 1.0 eV from the measured one and its dE/dP 7 meV per GPa, though a soft crystal's error per GPa can be many times that, and those tests say nothing of a magnet's slopes."}, "notes": ["The remaining notes are on the crystal's structure and ground state.", "r²SCAN+U can choose the wrong magnetic order, or give one to a crystal that really has none."], "caution": "Some of these results are doubtful; see the notes after them.", "structure": {"cell": {"a": 7.956, "b": 5.403, "c": 7.424, "beta": 94.3}, "sites": [["Sr", "2a", 0, 0, 0], ["Cr", "2c", 0, 0, 0.5], ["As", "4i", 0.3734, 0, 0.7107], ["O", "4i", 0.2313, 0, 0.5265], ["O", "4i", 0.3058, 0, 0.9159], ["O", "8j", 0.0057, 0.2426, 0.307]], "relaxed_in": "r²SCAN+U (U = 1 eV on Cr)", "starting_structure": "a calculated one from the Alexandria database"}, "values": {"gap_slope_with_pressure_meV_per_GPa": 7.6, "gap_slope_with_log_volume_eV": -0.47, "least_direct_gap_slope_with_log_volume_eV": -0.45, "log_moment_slope_with_log_volume": 0.2, "hydrostatic_bulk_modulus_GPa": 61.3}, "ground_state": {"method": "r²SCAN+U", "program": "dft", "energy_above_hull_meV_per_atom": 50, "band_gap_eV": 0.72, "magnetic_order": "antiferromagnetic"}, "notes_on_the_results": {"notes": ["With 2% less and more volume (steps of 0.02 in ln V), and the shape and atoms relaxed, in the same magnetic order, the pressure changes by +1.28 and −1.17 GPa, which is a bulk modulus of 61.3 GPa. Each 1% of volume changes a by 0.48%, b by 0.09% and c by 0.40%, and the angles too.", "The r²SCAN+U gap changes by +9 meV when squeezed and by −10 meV when stretched, so dE/d ln V is −0.47 eV and dE/dP is 7.6 meV per GPa.", "The least direct gap changes by +8 meV when squeezed and by −10 meV when stretched, so its dE/d ln V is −0.45 eV and its dE/dP is 7.3 meV per GPa.", "The integral of the spin density's size, which is 0.21 μB per atom, changes by −0.40% when squeezed and by +0.41% when stretched, so d ln m/d ln V is 0.20.", "A slope of under 1 eV in the volume is within the method's error, so even its sign is unsure.", "The remaining notes are on the crystal's structure and ground state.", "In our tests on oxides of tetravalent or pentavalent Cr, so narrow a gap in r²SCAN with a U was typically a quarter of HSE06's. So it may be several times too narrow, though the only one that we could set against measurement was too wide."]}, "run_times": {"this_property": ["r²SCAN+U relaxation in a fixed cell, 9 runs (24 atoms, 128 k-points, spin-polarised): from 64 s (4 steps) to 1.7 min (5 steps) on 16 vCPUs (AMD EPYC), summing to 12 min.", "r²SCAN+U single point with band energies, 3 runs (24 atoms, 128 k-points, bands at 82 k-points, spin-polarised): 51 to 59 s each on 16 vCPUs (AMD EPYC), summing to 2.7 min.", "Together these used 4.1 vCPU-hours."]}}